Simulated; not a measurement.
{"formula": "Ta3Nb3Ir2", "space_group": "Pmm2", "property": "Bader charges", "method": {"name": "r²SCAN, with Bader's analysis of the density", "program": "our DFT code", "known_error": "In our tests on over 100 crystals, our DFT code's and VASP's mean charges of an element differed by 0.01 e in the median, and by about 0.3 e at most, in perchlorates, where our DFT code's match a calculation with all the electrons."}, "notes": ["A Bader charge is not an oxidation state: in a salt it's usually smaller, and in an alloy it also counts how the atoms share the space.", "Our own script averages the atoms' charges, and gives any maximum of the density on a bond between two like atoms of a non-metal or metalloid to those atoms.", "Electrons between the atoms, as in an electride, count as an atom's unless the density has a maximum there.", "The values leave out spin–orbit coupling."], "values": {"mean_charges_e": {"Ta": 0.74, "Nb": 0.79, "Ir": -2.3}, "mean_basin_volumes_Å3": {"Ta": 15.2, "Nb": 14.5, "Ir": 23.5}}, "structure": {"cell": {"a": 5.119, "b": 5.17, "c": 5.146}, "sites": [["Ta", "1a", 0, 0, 0], ["Ta", "2h", 0.5, 0.2497, 0.2489], ["Nb", "1a", 0, 0, 0.4986], ["Nb", "2f", 0.2503, 0.5, 0.7495], ["Ir", "1b", 0, 0.5, 0.2475], ["Ir", "1c", 0.5, 0, 0.7511]], "relaxed_in": "r²SCAN", "starting_structure": "a calculated one from the Open Quantum Materials Database"}, "ground_state": {"method": "r²SCAN", "program": "our DFT code", "energy_above_hull_meV_per_atom": 0, "magnetic_order": "none"}, "run_times": {"this_property": ["Our DFT code, r²SCAN single point with Bader charges (8 atoms, 640 k-points): 51 s on 4 vCPUs (AMD EPYC)."]}}